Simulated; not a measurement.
{"series": "Hacac* (Hacac is acetylacetone (enol), C5H8O2), on the clean faces of conductors", "what_changes": "the face", "about": "These values are gathered from the members' own records, and the series may have further members that aren't given here. A pair of members is compared in the methods that have both. The methods disagree on it if two put it in opposite orders, each by more than any stated margin, and it's otherwise too close to tell if one is within that margin. Signs are counted likewise. A percentage is null where the mean size is within the margin. Agreement between methods doesn't show that they're right.", "quantities": [{"quantity": "the energy of Hacac(g) → Hacac*, in eV", "methods_and_checks": ["Plane-wave PAW DFT. rev-vdW-DF2 made the structures and vibrations, from starts that learned potentials proposed, and r²SCAN+rVV10, optB88-vdW and RPBE are single points on those structures. optB88-vdW is close kin to rev-vdW-DF2, so their agreement shows little, and RPBE has no dispersion, so it binds large fragments too weakly. A star marks what is adsorbed. Each fragment is alone in its cell on a clean face, where a film that grows is crowded and rough. Energies are electronic, with no zero-point energy unless they say so. Against 9 binding energies of H, O and small molecules on Ru, Rh and Ir, derived from measurements, the mean absolute error was 0.33 eV (29% of the mean size) in rev-vdW-DF2, 0.49 (43%) in r²SCAN+rVV10, 0.33 (29%) in optB88-vdW and 0.29 (25%) in RPBE. In rev-vdW-DF2, all of them were too strong. RPBE's error is mostly that of NH₃ and two alkanes, which it binds too weakly or not at all. In rev-vdW-DF2, 7 differences between them of over 0.2 eV (0.61 on average) were 25% off, and 100% had the right sign. So rev-vdW-DF2 missed our pass mark (0.2 eV and 25%, with differences under 50% off and 85% right in sign). Trends between faces are barely tested. No measured case had a halogen, a precursor or a large ligand, or was on Mo or a compound."], "members": [{"member": "Al₃Sc(111)", "rev-vdW-DF2": -1.65, "r²SCAN+rVV10": -1.78, "optB88-vdW": -1.81, "RPBE": -0.17}, {"member": "Co(0001)", "rev-vdW-DF2": -1.14, "r²SCAN+rVV10": -1.33, "optB88-vdW": -1.13, "RPBE": 0.82}, {"member": "CoAl(110)", "rev-vdW-DF2": -1.55, "r²SCAN+rVV10": -1.89, "optB88-vdW": -1.5, "RPBE": 0.3}, {"member": "CoSi(100)", "rev-vdW-DF2": -1.64, "r²SCAN+rVV10": -1.86, "optB88-vdW": -1.66, "RPBE": -0.1}, {"member": "CoSi₂(110)", "rev-vdW-DF2": -1.58, "r²SCAN+rVV10": -1.91, "optB88-vdW": -1.63, "RPBE": 0.18}, {"member": "CoSi₂(111)", "rev-vdW-DF2": -0.88, "r²SCAN+rVV10": -1.16, "optB88-vdW": -0.87, "RPBE": 0.54}, {"member": "CsCl-type RuSi(110)", "rev-vdW-DF2": -0.89, "r²SCAN+rVV10": -0.94, "optB88-vdW": -0.95, "RPBE": 0.66}, {"member": "Cu(111)", "rev-vdW-DF2": -0.58, "r²SCAN+rVV10": -0.81, "optB88-vdW": -0.73, "RPBE": 0.42}, {"member": "Ir(100)", "rev-vdW-DF2": -2.25, "r²SCAN+rVV10": -2.75, "optB88-vdW": -2.19, "RPBE": -0.37}, {"member": "Ir(111)", "rev-vdW-DF2": -1.5, "r²SCAN+rVV10": -1.98, "optB88-vdW": -1.48, "RPBE": 0.29}, {"member": "Ir(211)", "rev-vdW-DF2": -2.29, "r²SCAN+rVV10": -2.76, "optB88-vdW": -2.27, "RPBE": -0.8}, {"member": "IrAl(110)", "rev-vdW-DF2": -1.51, "r²SCAN+rVV10": -1.77, "optB88-vdW": -1.54, "RPBE": 0.11}, {"member": "IrSi(011)", "rev-vdW-DF2": -1.73, "r²SCAN+rVV10": -2.14, "optB88-vdW": -1.7, "RPBE": -0.3}, {"member": "MnP-type RhSi(011)", "rev-vdW-DF2": -1.43, "r²SCAN+rVV10": -1.68, "optB88-vdW": -1.57, "RPBE": -0.14}, {"member": "Mo(110)", "rev-vdW-DF2": -2.56, "r²SCAN+rVV10": -2.93, "optB88-vdW": -2.45, "RPBE": -0.62}, {"member": "Mo(111)", "rev-vdW-DF2": -2.5, "r²SCAN+rVV10": -2.89, "optB88-vdW": -2.52, "RPBE": -0.76}, {"member": "Mo(321)", "rev-vdW-DF2": -2.89, "r²SCAN+rVV10": -3.33, "optB88-vdW": -2.92, "RPBE": -1.4}, {"member": "NiSi(010)", "rev-vdW-DF2": -2.26, "r²SCAN+rVV10": -2.78, "optB88-vdW": -2.26, "RPBE": -0.52}, {"member": "NiSi(111)", "rev-vdW-DF2": -1.72, "r²SCAN+rVV10": -2.15, "optB88-vdW": -1.74, "RPBE": -0.02}, {"member": "Ni₂Al₃(10-11)", "rev-vdW-DF2": -2.82, "r²SCAN+rVV10": -3.08, "optB88-vdW": -2.97, "RPBE": -1.48}, {"member": "Pt(111)", "rev-vdW-DF2": -1.22, "r²SCAN+rVV10": -1.67, "optB88-vdW": -1.22, "RPBE": 0.52}, {"member": "PtSi(011)", "rev-vdW-DF2": -1.97, "r²SCAN+rVV10": -2.4, "optB88-vdW": -2.07, "RPBE": -0.76}, {"member": "Rh(100)", "rev-vdW-DF2": -2.13, "r²SCAN+rVV10": -2.62, "optB88-vdW": -2.11, "RPBE": -0.25}, {"member": "Rh(111)", "rev-vdW-DF2": -1.58, "r²SCAN+rVV10": -2.06, "optB88-vdW": -1.57, "RPBE": 0.33}, {"member": "Rh(211)", "rev-vdW-DF2": -2.0, "r²SCAN+rVV10": -2.43, "optB88-vdW": -2.03, "RPBE": -0.49}, {"member": "RhAl(110)", "rev-vdW-DF2": -1.2, "r²SCAN+rVV10": -1.42, "optB88-vdW": -1.22, "RPBE": 0.55}, {"member": "Ru(0001)", "rev-vdW-DF2": -1.78, "r²SCAN+rVV10": -2.17, "optB88-vdW": -1.73, "RPBE": 0.16}, {"member": "Ru(10-11)", "rev-vdW-DF2": -2.14, "r²SCAN+rVV10": -2.54, "optB88-vdW": -2.08, "RPBE": -0.17}, {"member": "Ru(10-15)", "rev-vdW-DF2": -2.41, "r²SCAN+rVV10": -2.87, "optB88-vdW": -2.43, "RPBE": -0.82}, {"member": "RuAl(100)", "note": "In DFT 1 of its 2 starts didn't stay whole, and the lowest of those became CH3CCHC(CH3)O* + OH*, so this minimum may be a high and short-lived one, whose energy is no guide to how strongly the face binds it.", "rev-vdW-DF2": -2.61, "r²SCAN+rVV10": -2.64, "optB88-vdW": -2.78, "RPBE": -1.34}, {"member": "RuAl(110)", "rev-vdW-DF2": -1.79, "r²SCAN+rVV10": -2.0, "optB88-vdW": -1.76, "RPBE": 0.03}, {"member": "ScSi(010)", "rev-vdW-DF2": -2.75, "r²SCAN+rVV10": -2.92, "optB88-vdW": -2.95, "RPBE": -1.31}, {"member": "η₂-CuAl(001)", "rev-vdW-DF2": -2.4, "r²SCAN+rVV10": -2.57, "optB88-vdW": -2.61, "RPBE": -1.05}, {"member": "θ-CuAl₂(001)", "rev-vdW-DF2": -2.0, "r²SCAN+rVV10": -2.1, "optB88-vdW": -2.18, "RPBE": -0.76}, {"member": "θ-CuAl₂(101)", "rev-vdW-DF2": -1.22, "r²SCAN+rVV10": -1.42, "optB88-vdW": -1.42, "RPBE": 0.23}], "agreement": {"margin": 0.05, "all methods but RPBE": {"on_each_member's_sign": {"agree": 35, "disagree": 0}, "on_each_pair's_order": {"agree": 514, "disagree": 38, "too_close_to_tell": 43}}, "all methods": {"on_each_member's_sign": {"agree": 20, "disagree": 13, "too_close_to_tell": 2}, "on_each_pair's_order": {"agree": 468, "disagree": 79, "too_close_to_tell": 48}}, "r²SCAN+rVV10 against rev-vdW-DF2": {"on_each_member's_sign": {"agree": 35, "disagree": 0}, "on_each_pair's_order": {"agree": 536, "disagree": 19, "too_close_to_tell": 40}, "mean_difference": -0.319, "mean_absolute_difference_as_percent_of_the_mean_size": 17.3, "mean_absolute_difference_in_changes_between_members_as_percent_of_their_mean_size": 23.7}, "optB88-vdW against rev-vdW-DF2": {"on_each_member's_sign": {"agree": 35, "disagree": 0}, "on_each_pair's_order": {"agree": 546, "disagree": 10, "too_close_to_tell": 39}, "mean_difference": -0.0423, "mean_absolute_difference_as_percent_of_the_mean_size": 3.8, "mean_absolute_difference_in_changes_between_members_as_percent_of_their_mean_size": 14.5}, "RPBE against rev-vdW-DF2": {"on_each_member's_sign": {"agree": 20, "disagree": 13, "too_close_to_tell": 2}, "on_each_pair's_order": {"agree": 503, "disagree": 49, "too_close_to_tell": 43}, "mean_difference": 1.6, "mean_absolute_difference_as_percent_of_the_mean_size": 86.9, "mean_absolute_difference_in_changes_between_members_as_percent_of_their_mean_size": 42.9}}}]}